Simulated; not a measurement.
{"formula": "RuSn2", "space_group": "I4/mcm", "property": "core-level binding energy in X-ray photoemission", "of": {"line": "Ru 3d5/2"}, "method": {"name": "HSE06 without the valence electrons' spin–orbit coupling, with a core electron lifted to the Fermi level on one atom in a supercell of 24 atoms, and the valence electrons relaxed (ΔSCF)", "program": "dft", "known_error": "In our tests without moments, this calculation in HSE06 put 15 measured lines of elements past Ti too low by 0.4 to 2.8 eV, so only differences between one element's crystals should be set against measurements."}, "notes": ["The energies are the calculation's own, with no measured line to set their scale. In the supercell, the DFT code's search for a lower state of the electrons was off. Satellites, vibrations and surfaces are left out."], "structure": {"cell": {"a": 6.381, "c": 5.767}, "sites": [["Ru", "4a", 0, 0, 0.25], ["Sn", "8h", 0.1634, 0.6634, 0]], "relaxed_in": "r²SCAN", "starting_structure": "a calculated one from the Materials Project"}, "values": {"binding_energy_from_the_fermi_level_eV": 277.24, "counted_from": "the Fermi level"}, "ground_state": {"method": "r²SCAN", "program": "dft", "energy_above_hull_meV_per_atom": 68, "magnetic_order": "none"}, "notes_on_the_results": {"notes": ["The same calculation in plain r²SCAN gives 279.31 eV. Part of that difference is the core's own, and alike in all of the element's crystals."]}, "run_times": {"this_property": ["HSE06 single point (6 atoms, 300 k-points): 19 min on 16 vCPUs (AMD EPYC).", "HSE06 ΔSCF core-level binding energy from a ground state and a spin-polarised core-hole run (24 atoms, 75 k-points): 15 min on 16 vCPUs (AMD EPYC).", "r²SCAN single point (6 atoms, 300 k-points): 4 s on 4 vCPUs (AMD EPYC).", "r²SCAN ΔSCF core-level binding energy from a ground state and a spin-polarised core-hole run (24 atoms, 75 k-points): 43 s on 16 vCPUs (AMD EPYC).", "Together these used 9.1 vCPU-hours."]}}